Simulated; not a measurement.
{"formula": "Ba4AgI5", "space_group": "Immm", "property": "relaxed structure and formation energy", "method": {"name": "r²SCAN+rVV10", "program": "our DFT code"}, "notes": ["In our tests the cohesive energies of 22 transition metals missed by 0.4 eV per atom on average, and a compound carries its elements' errors in proportion.", "The states at the Fermi level are averaged over about 0.1 eV.", "A label such as Ba1 counts that element's sites, in the structure's order.", "Our list of phases has no other structure of this formula, so none was compared.", "Without a U, r²SCAN+rVV10 can turn an insulating oxide or halide with moments into a metal.", "r²SCAN+rVV10 can give a metal moments that are too large, or that the real one lacks, and can choose the wrong order."], "values": {"formation_energy_eV_per_atom": -1.545, "energy_above_hull_meV_per_atom": 77, "cohesive_energy_eV_per_atom": 3.48, "band_gap_eV": 0.0, "states_at_fermi_level_per_eV_per_atom": 0.19, "unenhanced_sommerfeld_coefficient_mJ_per_K2_per_mol_of_atoms": 0.46, "density_g_per_cm3": 4.62, "volume_Å3_per_atom": 46.47, "magnetic_order": "antiferromagnetic", "kind_of_order_is_decided_in_this_method": true, "net_moment_μB_per_formula_unit": 0.0, "formation_energy_with_spin_orbit_eV_per_atom": -1.532, "band_gap_with_spin_orbit_eV": 0.0, "states_at_fermi_level_with_spin_orbit_per_eV_per_atom": 0.19, "dimensions_of_bonding": 3, "is_polar": false, "nearest_neighbours_Å": {"Ag–Ba": 3.31, "Ba–I": 3.45}, "neighbours": {"Ag": "6 Ba (4 at 3.31 and 2 at 3.70 Å) [octahedron, uneven bonds, angles 81 to 99°]", "Ba1": "2 Ag at 3.31 Å and 4 I (2 at 3.45 and 2 at 3.49 Å)", "Ba2": "6 I (4 at 3.52 and 2 at 3.64 Å) and 1 Ag at 3.70 Å [distorted BaI₆ trigonal prism]", "I1": "4 Ba at 3.49 Å", "I2": "4 Ba (1 at 3.45, 2 at 3.52 and 1 at 3.64 Å)"}, "lowest_mixture_of_other_formulas": [{"formula": "BaI2", "space_group": "Pnma", "share_of_atoms": 0.675, "formation_energy_eV_per_atom": -2.096, "structure_is_from": "the Materials Project"}, {"formula": "Ba2Ag2I", "space_group": "R-3m", "share_of_atoms": 0.25, "formation_energy_eV_per_atom": -0.83, "structure_is_from": "Alexandria"}, {"formula": "Ba", "share_of_atoms": 0.075}], "energy_above_that_mixture_meV_per_atom": 77}, "structure": {"cell": {"a": 5.041, "b": 9.127, "c": 20.203}, "sites": [["Ag", "2a", 0, 0, 0], ["Ba", "4h", 0, 0.2647, 0.5], ["Ba", "4i", 0, 0, 0.1834], ["I", "2d", 0.5, 0, 0.5], ["I", "8l", 0, 0.2329, 0.3299]], "relaxed_in": "r²SCAN+rVV10", "before_relaxation": {"source": "a calculated one from the Alexandria database", "space_group": "C2/m", "cell": {"a": 22.269, "b": 5.03, "c": 9.714, "beta": 108.16}, "sites": [["Ag", "2a", 0, 0, 0], ["Ba", "4i", 0.1695, 0, 0.1302], ["Ba", "4i", 0.4997, 0, 0.2347], ["I", "2c", 0, 0, 0.5], ["I", "4i", 0.3309, 0, 0.1297], ["I", "4i", 0.3344, 0, 0.6288]]}}, "notes_on_the_results": {"notes": ["DFT reaches this structure both by itself and after a learned potential has taken the relaxation's first steps. No distortion of lower symmetry was looked for, except any that an order of spins or orbitals brings, so the crystal may be unstable against one.", "The values with spin–orbit coupling rest on a further run, with no atom moved and the spins started along c. All the others leave it out. In our tests on six compounds, our DFT code and VASP differed by 0.01 eV per atom on average in the coupling's effect on the formation energy. The coupling's change in the states at the Fermi level is only rough, above all near a band's edge, since its tetrahedra aren't corrected for the bands' curvature.", "The hull is built from a list of measured and predicted phases of these elements, in the same method. Most of those were relaxed by a learned potential and then loosely by DFT, which in a few left the potential's cell as it was. Unlike the crystal, the competing phases and elements weren't searched for opposed orders of spins that no one atom holds, which could lower some of them.", "The crystal's relaxation began in space group C2/m with 10 atoms in the primitive cell, and ended within 0.03 Å of the higher symmetry of space group Immm.", "Through its 4 I, Ba1 shares an edge with 1 Ba, and corners with 10 Ba (Ba–I–Ba 91 to 180°). Through its 6 I, Ba2 shares edges with 6 Ba, and corners with 6 Ba (Ba–I–Ba 91 to 149°). That count leaves out Ag.", "The formation energy is relative to fcc Ag, bcc Ba and solid I₂.", "Each spin is spread over several atoms or lies between them. The spin density's absolute value adds up to 1.84 μB per formula unit, and the moments within atomic spheres, without their signs, to 0.55. The state that counts as parallel spins has a net moment of 1.83 μB per formula unit.", "It has no gap, as the valence and conduction bands overlap, by at least 0.22 eV.", "With spin–orbit coupling it has no gap, as the valence and conduction bands overlap by at least 0.20 eV. Without it there is none, as they overlap by at least 0.22 eV. The two overlaps come from different k-points, so a change in them needn't all be the coupling's."], "on_the_method": {"known_error": "On compounds with a large volume per atom in our tests, it missed measured formation enthalpies by 0.06 eV per atom and volumes by 1.7% on average. Its competing phases and elements may have used any of our builds. Put on one zero, their energies agreed within 0.13 meV per atom in nine of ten, but about one magnetic run in fifty ended in another state."}}, "run_times": {"relaxation_and_ground_state": ["The learned potential PET-MAD, first guess at the structure, which DFT may not use (10 atoms): 14 s on 4 vCPUs (AMD EPYC).", "Our DFT code, r²SCAN+rVV10 single point, 3 runs (10 atoms): from 19 s (60 k-points, light settings) to 33 s (20 k-points, spin-polarised) on 4 vCPUs (Intel Xeon), summing to 85 s.", "Our DFT code, r²SCAN+rVV10 single point, 8 runs (spin-polarised, light settings): from 10 s (10 atoms, 60 k-points) to 37 s (20 atoms, 40 k-points) on 16 vCPUs, summing to 2.4 min.", "Our DFT code, r²SCAN+rVV10 relaxation, 8 runs (10 atoms): from 13 s (80 k-points, 2 steps) to 38 s (36 k-points, spin-polarised, 7 steps) on 16 vCPUs (Intel Xeon), summing to 3.5 min.", "Our DFT code, r²SCAN+rVV10 single point, 24 runs (spin-polarised): from 15 s (10 atoms, 36 k-points, light settings) to 6.1 min (20 atoms, 100 k-points) on 4 vCPUs (Intel Xeon), summing to 40 min.", "Our DFT code, r²SCAN+rVV10 single point, 2 runs (20 atoms, 256 k-points, spin-polarised): 4.2 to 5.9 min each on 16 vCPUs (Intel Xeon).", "Our DFT code, r²SCAN+rVV10 relaxation (20 atoms, 100 k-points, spin-polarised, 2 steps): 2.0 min on 16 vCPUs (Intel Xeon).", "Our DFT code, r²SCAN+rVV10 single point with band energies, 2 runs (20 atoms, 100 k-points, spin-polarised): 62 s (bands at 10 k-points) and 3.0 min (bands at 86 k-points) on 16 vCPUs (Intel Xeon).", "Our DFT code, r²SCAN+rVV10 single point with density of states (20 atoms, 24 k-points, 192-point k-mesh for the density of states, spin-polarised): 54 s on 16 vCPUs (Intel Xeon).", "Our DFT code, r²SCAN+rVV10+SOC single point with density of states (20 atoms, 24 k-points, 192-point k-mesh for the density of states): 45 min on 16 vCPUs (Intel Xeon).", "Our DFT code, r²SCAN+rVV10+SOC single point with band energies (20 atoms, 24 k-points, bands at 11 k-points): 32 min on 16 vCPUs (Intel Xeon).", "Together these used 30 vCPU-hours."]}}